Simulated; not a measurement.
{"formula": "AgCdInSe3", "space_group": "Cm", "property": "orbital make-up of the electronic states", "method": {"name": "r²SCAN+rVV10, with Löwdin's projections of the states", "program": "our DFT code", "known_error": "In our tests on 61 crystals, our DFT code and VASP agreed within 0.05 eV on a centre and 1 point on a share nine times in ten, but another choice of orbitals often changes a share by 10 to 60% of itself, and typically moves a centre by 0.1 eV, or by 0.3 for an early metal's d and 0.7 for a metal's p."}, "notes": ["Our DFT code projects the states on free atoms' orbitals, made orthogonal by Löwdin's method, and our own script averages over energy, so counts and shares are approximate.", "A shell's centre is the mean energy of the middle 80% of its filled states, over all its element's atoms, and its marks are the means around their 10% and 90% points. Its count includes its share of the bonds, so a formally empty shell has one too.", "In our tests against measurement (in arXiv:1505.05245 and arXiv:2007.11150), r²SCAN put the d states of Zn and Cd 1.6 to 3.2 eV too high.", "Energies are from the valence-band top, and states are counted down to −12 eV, or −17 for Cd 4d, In 5s, In 5p and Se 4p. A shell may have gaps between its marks, so its centre is a mean and needn't be a level. Weight in a distant band can pull a mark far out, and the centre too.", "The shares of the highest filled and the lowest empty state are means over any states that are degenerate with them. Those within 0.3 eV can differ, since a flatter band nearby can outweigh that state.", "These states are calculated without spin–orbit coupling, which would split In 5p and Se 4p.", "The remaining notes are on the crystal's structure and ground state.", "r²SCAN+rVV10 puts Cu's and Ag's filled d levels too high, so such a compound's gap is typically 0.6 to 1.1 eV too narrow, and can close."], "caution": "Some of these results are doubtful; see the notes after them.", "values": {"filled_shells": {"Ag 4d": {"electrons_per_atom": 9.8, "centre_eV": -3.31, "lower_mark_eV": -4.3, "upper_mark_eV": -1.4}, "Cd 4d": {"electrons_per_atom": 10.0, "centre_eV": -8.57, "lower_mark_eV": -8.7, "upper_mark_eV": -8.4}, "In 5s": {"electrons_per_atom": 1.0, "centre_eV": -6.63, "lower_mark_eV": -13.3, "upper_mark_eV": -4.0}, "In 5p": {"electrons_per_atom": 1.6, "centre_eV": null, "lower_mark_eV": null, "upper_mark_eV": -2.0}, "Se 4p": {"electrons_per_atom": 4.8, "centre_eV": -2.9, "lower_mark_eV": -5.3, "upper_mark_eV": -1.0}}, "shares_within_0.3_eV_of_the_valence_band_top_percent": {"Se 4p": 72, "Ag 4d": 23, "In 5p": 1, "Cd 4d": 1, "the rest": 3}, "shares_within_0.3_eV_of_the_conduction_band_bottom_percent": {"In 5s": 21, "Se 4p": 21, "Ag 4d": 2, "In 5p": 2, "the rest": 54}, "shares_of_the_highest_filled_state_percent": {"Se 4p": 75, "Ag 4d": 23, "Cd 4d": 1, "the rest": 2}, "shares_of_the_lowest_empty_state_percent": {"In 5s": 24, "Se 4p": 9, "In 5p": 1, "the rest": 65}}, "structure": {"cell": {"a": 14.226, "b": 4.26, "c": 6.13, "beta": 115.66}, "sites": [["Ag", "2a", 0, 0, 0], ["Cd", "2a", 0.3338, 0, 0.3316], ["In", "2a", 0.662, 0, 0.6448], ["Se", "2a", 0.1647, 0, 0.9035], ["Se", "2a", 0.498, 0, 0.2452], ["Se", "2a", 0.8305, 0, 0.5821]], "relaxed_in": "r²SCAN+rVV10", "starting_structure": "a calculated one, made by putting other elements into a structure from the Materials Project or the Crystallography Open Database and relaxing it with the learned potential PET-OMat"}, "ground_state": {"method": "r²SCAN+rVV10", "program": "our DFT code", "energy_above_hull_meV_per_atom": 14, "magnetic_order": "none"}, "notes_on_the_results": {"notes": ["Part of In 5p lies far down, among the s bands, which pull its lower mark down to −13.2 eV, and can pull its centre too, which comes out at −5.82 eV, so neither is given as a value.", "At the conduction-band bottom the band is so light that few k-points lie near it, so the shares within 0.3 eV of it may be off by 10 points.", "The rest of the states lies in shells that aren't named, such as most elements' outer s, or in no orbital, as between the atoms. At the conduction-band bottom it is so large that the named shells are a poor description. Most metals' empty p shells aren't projected on, so their neighbours' counts and shares take in part of that weight."]}, "run_times": {"this_property": ["Our DFT code, r²SCAN+rVV10 single point with density of states (6 atoms, 294 k-points, 1,960-point k-mesh for the density of states): 24 s on 16 vCPUs (AMD EPYC)."]}}